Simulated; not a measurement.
{"formula": "C17H11NO4", "space_group": "P-1", "property": "effective masses", "method": {"name": "r²SCAN+rVV10 without spin–orbit coupling or phonons, as the bare bands' conductivity masses, averaged over each edge's carriers at 300 K", "program": "The DFT code and BoltzTraP2 26.3.1"}, "notes": ["A carrier's mass is the harmonic mean over directions.", "The distance to the next band is the least at one k-point, among the states within 0.1 eV of the edge.", "A density-of-states mass gives the effective density of states at 300 K, and can lie under the conductivity mass where a band isn't parabolic.", "Values are capped at 50 mₑ. A heavier mass is only rough, and the interpolation's noise can make it far too light.", "Coordinates of k are in the reciprocal axes of the conventional cell.", "The remaining notes are on the crystal's structure and ground state.", "In a crystal of molecules, the gap in r²SCAN+rVV10 was typically 35 to 45% narrower than by G₀W₀ in our tests."], "caution": "Some of these results are doubtful; see the notes after them.", "values": {"electron_mass_mₑ": 22, "electron_masses_by_direction_mₑ": {"at 13° from the normal to the ac plane": 9.6, "at 4° from a": 30, "normal to the ab plane": "over 50"}, "electron_density_of_states_mass_mₑ": 16, "effective_density_of_conduction_states_at_300_K_per_cm3": 1.6e+21, "conduction_bottom_at": "zone-boundary point k = (0, 0.5, 0)", "distance_to_the_next_conduction_band_eV": 0.01, "hole_mass_mₑ": 5.4, "hole_masses_by_direction_mₑ": {"at 2° from [01−1]": 2.1, "at 4° from a": 16, "at 18° from [111]": "over 50"}, "hole_density_of_states_mass_mₑ": 8.2, "effective_density_of_valence_states_at_300_K_per_cm3": 5.9e+20, "valence_top_at": "zone-boundary point k = (0, 0, 0.5)", "distance_to_the_next_valence_band_eV": 0.08}, "structure": {"cell": {"a": 6.819, "b": 8.424, "c": 11.877, "alpha": 96.03, "beta": 105.81, "gamma": 108.39}, "sites": [["C", "2i", 0.0373, 0.1965, 0.4608], ["C", "2i", 0.029, 0.7371, 0.4422], ["C", "2i", 0.0828, 0.557, 0.2544], ["C", "2i", 0.1008, 0.5157, 0.7124], ["C", "2i", 0.1267, 0.4227, 0.6174], ["C", "2i", 0.176, 0.1628, 0.8731], ["C", "2i", 0.1765, 0.0027, 0.8939], ["C", "2i", 0.212, 0.8109, 0.4094], ["C", "2i", 0.239, 0.719, 0.314], ["C", "2i", 0.2557, 0.3044, 0.967], ["C", "2i", 0.2602, 0.9906, 0.011], ["C", "2i", 0.283, 0.8417, 0.062], ["C", "2i", 0.3012, 0.4607, 0.5602], ["C", "2i", 0.341, 0.1321, 0.105], ["C", "2i", 0.3401, 0.2904, 0.0851], ["C", "2i", 0.4176, 0.077, 0.2182], ["C", "2i", 0.4283, 0.7973, 0.2701], ["H", "2i", 0.1018, 0.488, 0.178], ["H", "2i", 0.1116, 0.1753, 0.7818], ["H", "2i", 0.1127, 0.8938, 0.8198], ["H", "2i", 0.2194, 0.6404, 0.7605], ["H", "2i", 0.2511, 0.4268, 0.949], ["H", "2i", 0.3168, 0.5725, 0.5197], ["H", "2i", 0.3276, 0.9377, 0.4553], ["H", "2i", 0.4035, 0.4001, 0.1586], ["H", "2i", 0.4631, 0.4787, 0.6206], ["H", "2i", 0.4665, 0.6984, 0.223], ["H", "2i", 0.4252, 0.1211, 0.6569], ["O", "2i", 0.0547, 0.933, 0.6158], ["O", "2i", 0.234, 0.3114, 0.4667], ["O", "2i", 0.2342, 0.6951, 0.0114], ["O", "2i", 0.5005, 0.1605, 0.3198], ["N", "2i", 0.3777, 0.9028, 0.1854]], "relaxed_in": "r²SCAN+rVV10", "starting_structure": "a measured one from the Crystallography Open Database"}, "ground_state": {"method": "r²SCAN+rVV10", "program": "dft", "energy_above_hull_meV_per_atom": 210, "magnetic_order": "none"}, "notes_on_the_results": {"notes": ["Electrons, whose edge lies at the zone-boundary point k = (0, 0.5, 0): 9.55 mₑ at 13° from the normal to the ac plane, 29.9 at 4° from a and 800 normal to the ab plane, with a harmonic mean of 21.5. Their density-of-states mass, with all bands and valleys, is 15.8 mₑ. At the edge's own wavevector, the next band lies 0.03 eV higher. Among the states within 0.1 eV of the edge, that vertical distance falls to about 0.01 eV.", "Holes, whose edge lies at the zone-boundary point k = (0, 0, 0.5): 2.13 mₑ at 2° from [01−1], 16.1 at 4° from a and 54 at 18° from [111], with a harmonic mean of 5.44. Their density-of-states mass, with all bands and valleys, is 8.21 mₑ. At the edge's own wavevector, the next band lies 0.18 eV lower. Among the states within 0.1 eV of the edge, that vertical distance falls to about 0.08 eV.", "HSE06 puts the valence top at zone-boundary point k = (0.5, 0, −0.5), so the holes' masses may differ from these."], "on_the_method": {"known_error": "We have no test on crystals of molecules or on bands as narrow as its electrons' and holes', whose masses depend strongly on the functional, and whose real carriers often hop as small polarons."}}, "run_times": {"this_property": ["r²SCAN+rVV10 single point with band energies, 6 runs (66 atoms, 18 k-points): from 12 s (bands at 1 k-point) to 1.9 min (bands at 320 k-points) on 16 vCPUs, summing to 4.5 min.", "BoltzTraP2, band interpolation and Boltzmann transport (66 atoms, 10 bands, 573 irreducible k-points): 6 s on 4 vCPUs (AMD EPYC).", "Together these used 72 vCPU-minutes."]}}